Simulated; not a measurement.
{"film": "amorphous In–Ga–Zn oxide (In:Ga:Zn = 1:4:1)", "defect": "an oxygen vacancy", "series": "Oxygen vacancies in amorphous In–Ga–Zn oxide (In:Ga:Zn = 1:4:1), from site to site", "method": "Plane-wave PAW DFT in our DFT code, at the one k-point (¼, ¼, ¼) and at the film's own fixed lattice. r²SCAN found the structures, with the middle of a smooth cutoff at 330 eV in the searches and then at 540 eV. HSE06, DD-PBE0 and HISS are single points at those structures, at 510 eV. DD-PBE0 has 1/ε∞ = 0.294 of exact exchange, by the film's calculated ε∞, and HISS is a double range-separated hybrid. An even number of electrons was relaxed without spin, and then tested for a lower magnetic state in r²SCAN, but in the hybrids only at saddles with a narrow gap. \"HSE06, relaxed\" is no single point, but has each structure converged again in HSE06. At each charge DFT relaxed starting structures about the site, and for a full shell that stayed there a learned potential proposed more. The lowest form at the site was taken, which needn't be the lowest in the cell. Where hops were searched, it then settled, step by step, into any lower minimum that it reaches with its electrons kept, either over less than 0.2 eV or, if that minimum is no hop away, by a way no higher than its lowest hop. Values are for the settled form unless they say otherwise. A vacancy lies at that O site of the perfect film which is left over when all O are matched to those by the least movement, so it can move while trapped electrons stay on some of the same metals. An ionised one often settles at another site, and its main level then includes that move. Annealing, which wasn't done, would let an ionised one find lower sites and the glass close up further about it, and so raise its levels. A formation energy has the Fermi level at the conduction edge, counts O from ½O₂ and H from ½H₂ at rest, and has Kumagai and Oba's correction for a charge's images. A level (q/q′) is the Fermi level at which those charges tie. Levels are counted from the same method's conduction edge in the perfect cell, with its atoms at rest, so a negative one is in the gap and a positive one in the band. That edge is at Γ, from a 2×2×2 mesh. Electrons that spread over more than a quarter of the atoms are the band's, and give no value. Atoms' shares and charges, lengths and harmonic wavenumbers are r²SCAN's. A free energy adds the ideal gas and three modes for each atom that comes or goes, and no other change in the film's vibrations or edges. To see whether the glass itself had relaxed, each full shell's form was undone, with any missing O put back in the best of up to 25 holes. A form one hop away wasn't, and may include such a gain. It's the end of one of the lowest few hops, and others may end lower. In, Ga and Zn count as bonded to O within 2.65, 2.35 and 2.5 Å, and to H within 2.45, 2.2 and 2.25. A bond to O is broken or made if it passes that by 0.15 Å on both sides. Coordinates are in Å from the O, the vacant site, the H or the middle of two H.", "film's_making": "The film is modelled by 8 cubic, periodic and stoichiometric cells of 174 atoms, with no surface and no hydrogen of their own. A learned potential cooled each from a melt, at 10 K/ps from 1,900 to 700 K, at no pressure. r²SCAN relaxed the cells to zero pressure, though a cube keeps a shear stress of about 1 GPa, and aged them: it put a vacancy (neutral, and +2) or a proton at each O, or a hydride beside each metal atom, relaxed, undid that and relaxed again, and kept any form that was over 0.04 eV lower with no O–O or metal–metal bond. A wider search can still find lower ones. A sputtered or ALD film isn't made so, and its structure may differ.", "known_errors": "At 34 sites r²SCAN's search was repeated with twice the effort and another seed. Of their 60 forms, 49 kept their energy within 0.05 eV. Seven came out lower, by up to 0.4 eV (about 30% of r²SCAN's gap), and four higher, by up to 0.75. Forms in five compositions were relaxed again in cells eight times as large, in r²SCAN at the lower cutoff and with no new search. Some bare vacancies then gave their electrons to the band, and fell by 0.4 to 1.5 eV (30% of r²SCAN's gap or more), so the small cell can hold forms that a film wouldn't. They were all three neutral ones whose filled level lay within 0.3 eV of the conduction edge, three of 13 from there to 0.7, and seven of nine at +1 within 0.6, but none of 13 deeper forms. With electrons kept at the defect, 39 levels moved by 0.05 eV (root mean square; 4% of that gap), and 81 formation energies by 0.06, but 20 others, in which more than five atoms move over 0.5 Å, by 0.18 (15%). At the same structures, 16 r²SCAN levels differed in VASP by 0.04 eV, and 40 formation energies by 0.07 (root mean squares; 3 and 5% of the gap). From each method's conduction edge, 29 levels lay on average 0.57 eV higher in r²SCAN than in the RPA with G₀W₀'s edge, and 0.40 higher in HSE06 (19 and 14% of G₀W₀'s gap). DD-PBE0's and HISS's differed from the RPA's by 2 and 5% of it (root mean squares), though their gaps are 17% wider. Where the ionised vacancy barely stays at its site, how far it settles depends on the search. ", "lab_check": "We found no measured thermodynamic level or formation energy of this defect in an amorphous film, so those and their trends with composition are unchecked. In crystalline ZnO, each method makes the vacancy deep, with no stable +1 charge, as is observed. Its filled level's depth there was 32% (1.0 eV) less than its absorption peak's energy in HSE06, which misses our bar of 0.8 eV, and 9 to 11% less in DD-PBE0 and HISS. With no bar set, 53 neutral vacancies' filled levels in amorphous InGaZnO₄ were compared with the mean optical depths of states in two sorts of transistor, which were put down to vacancies only by comparison with DFT. On average HSE06's were 17 and 31% too shallow, DD-PBE0's 36 and 13% too deep, and HISS's within 15%. HSE06's gap of amorphous InGaZnO₄ is 21% under measured ones, and DD-PBE0's and HISS's are 8 to 9% over.", "cell": {"atoms": "In12 Ga48 Zn12 O102", "side_Å": 12.86, "film's_density_g/cm³": 5.53}, "site": "cell 5, site 85 (InGa2), an O that was chosen at random, apart from its cell's others", "that_O_in_the_perfect_film": {"its_metals_(and_how_many_O_each_has)": "Ga at 1.87 Å (5 O), Ga at 2.10 Å (5 O), In at 2.18 Å (6 O)", "Bader_charge_e": -1.31, "electron's_potential_energy_over_the_mean_at_O_eV": 0.67, "atoms_within_3.5_Å_xyz": "O 0.00 0.00 0.00; Ga 1.77 -0.55 -0.22; Ga -0.25 1.80 1.05; In -1.68 -1.40 0.02; O 1.37 2.38 0.40; O -0.23 1.03 2.72; O -2.01 2.16 0.41; O -2.52 -0.05 -1.61; O 1.83 -2.36 0.46; O -2.37 -0.50 1.81; O 2.61 -0.11 1.54; O 1.90 -1.54 -1.93; Ga -2.41 1.75 -1.31; O -0.82 -3.03 1.04; O 3.16 0.81 -0.89; Ga 1.50 0.41 3.04; O 0.54 -1.39 3.09; Ga 0.76 -2.76 1.91; Ga -1.19 -0.66 3.19"}, "cell's_gap_eV": {"r²SCAN": 1.69, "HSE06": 2.87, "DD-PBE0": 4.02, "HISS": 3.81, "HSE06, relaxed": 2.9}, "calculated_static_permittivity_in_the_correction": 11.9, "charges": [{"charge": "+2", "starting_structures": "26, of which 1 went to another place or bonding", "film's_change": {"furthest_move": "Ga by 1.12 Å", "move_over_0.5_Å": "3 Ga", "bonds_broken": "2 In–O and 2 Ga–O", "bonds_made": "1 In–O and 3 Ga–O"}, "atoms_within_3.5_Å_xyz": "O 1.05 2.29 0.05; Ga -0.38 2.21 1.23; In -2.05 -1.59 0.06; O -2.22 -0.01 -1.55; O -0.19 1.04 2.59; Ga 2.64 -0.92 -0.34; O -2.21 -0.38 1.71; O 1.66 -2.34 0.31; Ga 1.77 1.79 -1.65; O -2.06 2.26 0.42; O 2.76 -0.11 1.49; Ga -2.28 1.85 -1.34; O -0.86 -3.01 1.01; Ga 1.55 0.43 2.89; O 0.57 -1.34 3.00; Ga 0.73 -2.74 1.86; O 1.19 0.89 -3.09; Ga -1.16 -0.62 3.17; O 2.17 -1.68 -2.09; O 3.21 0.81 -0.98", "formation_energy_eV": {"r²SCAN": 3.06, "HSE06": 3.11, "DD-PBE0": 4.01, "HISS": 3.79, "HSE06, relaxed": 3.15}, "of_which_the_images'_correction_in_r²SCAN_eV": 0.46}, {"charge": "+1", "starting_structures": "6, of which 6 gave electrons to the conduction band", "no_form": "r²SCAN found none here, and the hybrids weren't tried."}, {"charge": "0", "starting_structures": "31, of which 3 gave electrons to the conduction band", "trapped_electrons": {"of_the_highest_filled_level": "Ga with 4 O has 25% (and gains 0.67 e), In with 4 O has 20% (and gains 0.54 e)", "closest_of_those_metals": "Ga–In at 2.97 Å, against 3.56 in the perfect film"}, "film's_change": {"furthest_move": "Ga by 0.47 Å"}, "atoms_within_3.5_Å_xyz": "Ga 1.63 -0.65 -0.28; In -1.26 -1.32 -0.15; Ga -0.33 2.22 1.26; O 1.23 2.36 0.34; O -0.27 0.99 2.61; O -2.27 -0.56 1.60; O -2.37 0.04 -1.66; O 2.54 -0.13 1.48; O -2.01 2.22 0.40; O 1.91 -2.44 0.45; Ga -2.35 1.85 -1.35; O -0.77 -3.04 1.06; O 2.03 -1.64 -2.03; Ga 1.47 0.41 2.98; O 3.12 0.80 -0.91; O 0.53 -1.39 3.05; Ga -1.23 -0.73 3.10; Ga 0.81 -2.80 1.91", "trapped_electrons'_Kohn–Sham_level_eV": {"r²SCAN": -1.02, "HSE06": -1.63, "DD-PBE0": -2.62, "HISS": -2.19, "HSE06, relaxed": -1.69}, "formation_energy_eV": {"r²SCAN": 3.9, "HSE06": 3.65, "DD-PBE0": 3.71, "HISS": 3.98, "HSE06, relaxed": 3.64}}], "level_(+2/0)_from_the_conduction_edge_eV": {"r²SCAN": 0.42, "HSE06": 0.27, "DD-PBE0": -0.15, "HISS": 0.09, "HSE06, relaxed": 0.25}, "stable_charge_at_the_conduction_edge,_before_any_hop": {"r²SCAN": "+2", "HSE06": "+2", "DD-PBE0": "0", "HISS": "+2", "HSE06, relaxed": "+2"}, "those_methods_agree_on_it": false, "note_on_the_runs": "A run of rough relaxations has up to four, with the time of all and the steps of the longest.", "run_times": ["rough r²SCAN relaxations of a search, in our DFT code, 26 runs (173 to 174 atoms): 72 to 900 s each on 4 vCPUs (AMD EPYC, Intel Xeon).", "relaxations with a learned potential, and not DFT, 2 runs (173 atoms): 5 to 7 s each on one shared H100.", "r²SCAN relaxation and single point, in our DFT code, 4 runs (173 to 174 atoms): 171 to 526 s each on 8 vCPUs (AMD EPYC, Intel Xeon).", "single points in HSE06, DD-PBE0, HISS, with the search for lower states, in our DFT code, 3 runs (173 to 174 atoms): 41 to 55 s each on one H100.", "HSE06 relaxation and single point, in our DFT code, 3 runs (173 to 174 atoms): 23 to 34 s each on one H100.", "the molecule O₂ in each method, in our DFT code (2 atoms): 68 s on one H200.", "r²SCAN force constants by finite differences, in our DFT code (174 atoms): 530 s on 8 vCPUs (Intel Xeon).", "single points in r²SCAN, HSE06, DD-PBE0, HISS, with the search for lower states, in our DFT code (174 atoms): 129 s on one H100.", "single points in HSE06, with the search for lower states, in our DFT code (174 atoms): 39 s on one H100."]}